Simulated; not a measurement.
{"material": "amorphous Si₂Ta₂O₉ on GaN", "family": "amorphous insulators on GaN and silicon carbide", "design": {"channel": "GaN", "host": "Si", "guest": "Ta", "share": 0.5, "nitrogen": 0}, "what": "one cell of amorphous Si₂Ta₂O₉", "formula": "Ta16O72Si16", "method": "Quenched from the melt with the learned potential PET-MAD, which also gave the vibrations, and relaxed with its cell in r²SCAN (our DFT code). The gap with vibrations is from one snapshot, so its difference from the gap at rest is noisy. A gap is at Γ. It passes over one filled level for every 20 anions, and up to as many empty ones that are spread over fewer than ten atoms. The optical permittivity is from r²SCAN in VASP.", "check_against_measurements": {"summary": "Barriers for holes were compared with 18 photoemission values from three groups, mostly of simple oxides on GaN. A change of insulator within one group's values was 0.63 eV off, against 1.03 eV for predicting no change, but among the metal oxides alone it was hardly better than predicting no change. Barriers for electrons failed the same check (1.6 eV off, no better than no change), and oxynitrides, the interface's own dipole and the other properties are unchecked.", "properties": {"barrier for holes": {"bar": "missed, with an error in a change of 0.63 eV, where 0.5 was allowed and predicting no change gives 1.03", "least_change_taken_as_resolved": "0.65 eV"}}, "failed": {"barrier for electrons": "an error in a change of 1.63 eV, against a bar of 0.50 and 1.60 for predicting no change"}}, "known_limit": "Against 12 measured cases on GaN and SiC, ten of this method's conduction edges were within about 0.8 eV, as often high as low. MgO's was about 3 eV too low, and that of an oxide of Al and Ti 1.5 eV too high. So a change in the barrier for electrons between insulators was no better than predicting none.", "caveats": ["By our own rule, a cell is partly crystallised if its cations' strongest Bragg peak is over half a perfect crystal's. Glassy ones have 0.15 to 0.4 of it, and some lie between.", "The hybrid's gaps of these glasses can miss those of real films by about 2 eV either way. Silica's is 9.9 eV against a measured 8.9 (Afanas'ev and Stesmans, 2000), and MgO's barriers on GaN are 2.3 eV for holes and 0.1 for electrons, against a measured 1.2 and 2.8 (Supardan and colleagues, 2019)."], "quench_ps": 13.8, "partly_crystallised": false, "density_g_cm3": 4.654, "optical_permittivity_zz": 2.95, "gap_ev": {"r2scan": 4.39, "hse06": 5.497, "dielectric_dependent_pbe0": 7.126, "dielectric_dependent_pbe0_with_vibrations": 6.764}, "cations": {"Si": {"anions_around": 4.0, "median_bond_angstrom": 1.624}, "Ta": {"anions_around": 5.5, "median_bond_angstrom": 1.935}}, "largest_force_left_ev_angstrom": 0.045, "structure_from_learned_potential": {"lattice_angstrom": [[11.727, 0.0, 0.0], [0.0, 11.727, 0.0], [0.0, 0.0, 11.727]], "sites_fractional": [["O", 0.1274, 0.7604, 0.0421], ["Si", 0.8528, 0.1553, 0.3335], ["Ta", 0.35, 0.4772, 0.7973], ["Si", 0.9531, 0.4456, 0.0102], ["O", 0.9745, 0.8276, 0.9005], ["O", 0.891, 0.394, 0.5431], ["O", 0.1639, 0.1061, 0.4597], ["Si", 0.8176, 0.0073, 0.135], ["Si", 0.131, 0.0878, 0.7399], ["O", 0.2226, 0.3611, 0.1192], ["O", 0.2455, 0.5401, 0.6895], ["O", 0.6367, 0.4257, 0.4932], ["Si", 0.8082, 0.0754, 0.8753], ["Ta", 0.2287, 0.2646, 0.9925], ["O", 0.5067, 0.7898, 0.9344], ["O", 0.6938, 0.8761, 0.3345], ["O", 0.8871, 0.7748, 0.3594], ["O", 0.4798, 0.9987, 0.9832], ["Ta", 0.1393, 0.6556, 0.6437], ["O", 0.0225, 0.3345, 0.9595], ["Ta", 0.5643, 0.9377, 0.8559], ["Si", 0.7857, 0.7982, 0.2662], ["O", 0.4577, 0.6285, 0.7708], ["O", 0.3622, 0.4761, 0.313], ["O", 0.2519, 0.7153, 0.5463], ["O", 0.8714, 0.9922, 0.7871], ["O", 0.9964, 0.6625, 0.2066], ["O", 0.8412, 0.0432, 0.007], ["O", 0.9914, 0.9442, 0.4931], ["Si", 0.7782, 0.5431, 0.835], ["O", 0.8355, 0.8709, 0.1592], ["O", 0.8581, 0.6263, 0.506], ["Ta", 0.5197, 0.6343, 0.947], ["O", 0.5606, 0.6114, 0.1035], ["O", 0.8453, 0.4662, 0.9287], ["O", 0.261, 0.1162, 0.7008], ["O", 0.2018, 0.5901, 0.1579], ["Si", 0.3636, 0.031, 0.6564], ["O", 0.3043, 0.9063, 0.6362], ["O", 0.3331, 0.1845, 0.3399], ["O", 0.2992, 0.8956, 0.4082], ["O", 0.0383, 0.1054, 0.6389], ["Ta", 0.8488, 0.8264, 0.7967], ["O", 0.4475, 0.57, 0.5441], ["O", 0.4599, 0.7891, 0.5232], ["O", 0.8412, 0.66, 0.8072], ["Si", 0.0354, 0.0758, 0.5037], ["O", 0.7662, 0.4695, 0.7179], ["O", 0.3926, 0.5375, 0.9507], ["Si", 0.3276, 0.8273, 0.5244], ["O", 0.5682, 0.8289, 0.7243], ["O", 0.9183, 0.4084, 0.1375], ["Ta", 0.481, 0.4649, 0.4423], ["O", 0.2527, 0.3608, 0.8654], ["O", 0.8056, 0.8343, 0.6312], ["O", 0.343, 0.0027, 0.1993], ["O", 0.7045, 0.457, 0.1886], ["O", 0.739, 0.0934, 0.384], ["O", 0.4612, 0.0188, 0.7527], ["Si", 0.0882, 0.647, 0.103], ["O", 0.1242, 0.9641, 0.7952], ["O", 0.1824, 0.1156, 0.037], ["O", 0.0961, 0.1818, 0.8373], ["O", 0.6531, 0.5694, 0.8869], ["O", 0.1063, 0.5263, 0.3511], ["Ta", 0.2221, 0.4602, 0.2505], ["Ta", 0.9246, 0.8012, 0.5323], ["Ta", 0.9743, 0.6137, 0.3608], ["Ta", 0.2357, 0.2603, 0.4566], ["O", 0.0406, 0.5289, 0.6234], ["O", 0.1785, 0.7219, 0.7947], ["Si", 0.0126, 0.3941, 0.6116], ["O", 0.7181, 0.8527, 0.8801], ["O", 0.6634, 0.6315, 0.604], ["Si", 0.6601, 0.0078, 0.3094], ["O", 0.8622, 0.203, 0.8576], ["Si", 0.8237, 0.4071, 0.2376], ["O", 0.4528, 0.393, 0.7327], ["O", 0.3984, 0.0727, 0.5285], ["O", 0.8643, 0.4946, 0.3362], ["Si", 0.9837, 0.2642, 0.8435], ["O", 0.1211, 0.3249, 0.559], ["O", 0.0348, 0.5555, 0.0128], ["Ta", 0.528, 0.7002, 0.6431], ["O", 0.3711, 0.3465, 0.4904], ["O", 0.817, 0.2815, 0.2915], ["O", 0.5617, 0.5568, 0.3274], ["O", 0.1668, 0.3262, 0.3348], ["O", 0.8965, 0.0809, 0.2239], ["O", 0.671, 0.0648, 0.8578], ["Ta", 0.3739, 0.0353, 0.3635], ["O", 0.5291, 0.0246, 0.3389], ["O", 0.372, 0.2006, 0.0054], ["O", 0.948, 0.1568, 0.4328], ["Ta", 0.7649, 0.5008, 0.5607], ["Ta", 0.1356, 0.8359, 0.8954], ["Si", 0.6357, 0.5766, 0.214], ["O", 0.9839, 0.3484, 0.7378], ["O", 0.2649, 0.9149, 0.9651], ["O", 0.6859, 0.0334, 0.1751], ["O", 0.0073, 0.7685, 0.67], ["O", 0.0541, 0.7006, 0.4777], ["O", 0.7299, 0.6785, 0.2299], ["Ta", 0.3336, 0.0355, 0.0445]]}, "structure_after_r2scan": {"lattice_angstrom": [[11.605, -0.136, 0.054], [-0.136, 11.847, -0.002], [0.054, -0.002, 11.67]], "sites_fractional": [["O", 0.1314, 0.7573, 0.0391], ["Si", 0.8519, 0.1583, 0.3345], ["Ta", 0.3491, 0.4792, 0.7957], ["Si", 0.9506, 0.4446, 0.01], ["O", 0.9712, 0.8245, 0.9036], ["O", 0.8882, 0.3931, 0.5432], ["O", 0.1649, 0.1077, 0.4598], ["Si", 0.825, 0.0086, 0.1357], ["Si", 0.1299, 0.0873, 0.7412], ["O", 0.2218, 0.3595, 0.1138], ["O", 0.2439, 0.5405, 0.6892], ["O", 0.6344, 0.4274, 0.4922], ["Si", 0.8116, 0.0703, 0.8757], ["Ta", 0.222, 0.2627, 0.9876], ["O", 0.5002, 0.79, 0.9378], ["O", 0.6967, 0.8736, 0.3334], ["O", 0.8911, 0.7736, 0.3598], ["O", 0.4766, 0.999, 0.9879], ["Ta", 0.1408, 0.6555, 0.6429], ["O", 0.018, 0.3333, 0.9599], ["Ta", 0.5607, 0.9353, 0.8609], ["Si", 0.7917, 0.7993, 0.2656], ["O", 0.4557, 0.6316, 0.7706], ["O", 0.3648, 0.4752, 0.3079], ["O", 0.2571, 0.7139, 0.5458], ["O", 0.8716, 0.987, 0.786], ["O", 0.9999, 0.6608, 0.2054], ["O", 0.8509, 0.0419, 0.0063], ["O", 0.9913, 0.9461, 0.4943], ["Si", 0.7752, 0.541, 0.8361], ["O", 0.8469, 0.8752, 0.1619], ["O", 0.8602, 0.627, 0.5082], ["Ta", 0.5174, 0.6355, 0.9489], ["O", 0.5615, 0.6135, 0.1045], ["O", 0.8415, 0.4654, 0.9301], ["O", 0.2629, 0.1131, 0.7029], ["O", 0.2056, 0.5873, 0.1533], ["Si", 0.3653, 0.0287, 0.6588], ["O", 0.3047, 0.9043, 0.6386], ["O", 0.3405, 0.1871, 0.3453], ["O", 0.2972, 0.8968, 0.4107], ["O", 0.0379, 0.1081, 0.6405], ["Ta", 0.8451, 0.8229, 0.7991], ["O", 0.4459, 0.5745, 0.5428], ["O", 0.4648, 0.7942, 0.5224], ["O", 0.8406, 0.6577, 0.8075], ["Si", 0.0339, 0.0776, 0.5047], ["O", 0.7637, 0.4677, 0.7187], ["O", 0.3902, 0.5367, 0.9517], ["Si", 0.3309, 0.8287, 0.5249], ["O", 0.569, 0.8294, 0.7264], ["O", 0.9163, 0.4097, 0.1392], ["Ta", 0.4809, 0.4697, 0.4417], ["O", 0.2488, 0.3626, 0.8628], ["O", 0.8056, 0.8295, 0.6321], ["O", 0.3341, 0.0089, 0.2016], ["O", 0.7019, 0.4585, 0.1915], ["O", 0.7371, 0.0913, 0.3824], ["O", 0.4615, 0.0166, 0.7567], ["Si", 0.0919, 0.6437, 0.1004], ["O", 0.1183, 0.9644, 0.7948], ["O", 0.1751, 0.1162, 0.0406], ["O", 0.0977, 0.1836, 0.8385], ["O", 0.6491, 0.568, 0.8874], ["O", 0.1063, 0.5231, 0.3474], ["Ta", 0.2236, 0.4581, 0.2457], ["Ta", 0.9271, 0.8004, 0.5331], ["Ta", 0.9776, 0.6136, 0.3606], ["Ta", 0.2349, 0.2634, 0.4539], ["O", 0.0387, 0.5295, 0.6215], ["O", 0.1802, 0.723, 0.7933], ["Si", 0.0109, 0.3952, 0.6102], ["O", 0.7161, 0.8479, 0.886], ["O", 0.6638, 0.6305, 0.6069], ["Si", 0.6608, 0.0027, 0.3072], ["O", 0.8624, 0.1982, 0.8528], ["Si", 0.8206, 0.4083, 0.2409], ["O", 0.4528, 0.3979, 0.7306], ["O", 0.4038, 0.0696, 0.531], ["O", 0.8611, 0.496, 0.34], ["Si", 0.9837, 0.2639, 0.8421], ["O", 0.1185, 0.3274, 0.5556], ["O", 0.0357, 0.5534, 0.0098], ["Ta", 0.5292, 0.7024, 0.6418], ["O", 0.3696, 0.3514, 0.4916], ["O", 0.8141, 0.2832, 0.295], ["O", 0.564, 0.5652, 0.3294], ["O", 0.1668, 0.3234, 0.3298], ["O", 0.8999, 0.0889, 0.2233], ["O", 0.6728, 0.0586, 0.8634], ["Ta", 0.3729, 0.0369, 0.3658], ["O", 0.5276, 0.0166, 0.3345], ["O", 0.3664, 0.1992, 0.9953], ["O", 0.9468, 0.1576, 0.435], ["Ta", 0.7646, 0.5011, 0.5611], ["Ta", 0.1335, 0.8354, 0.8936], ["Si", 0.6383, 0.5797, 0.2136], ["O", 0.9862, 0.3492, 0.7381], ["O", 0.2607, 0.9203, 0.9625], ["O", 0.6901, 0.0278, 0.1725], ["O", 0.0101, 0.7677, 0.6691], ["O", 0.0588, 0.7014, 0.4754], ["O", 0.737, 0.68, 0.2249], ["Ta", 0.3281, 0.0395, 0.0458]]}, "run_times": ["r²SCAN and HSE06 on the channel's crystal in our DFT code (4 atoms): 11 s on 16 vCPUs (Intel Xeon).", "melt, quench and vibrations of the glass with PET-MAD, 6 runs (104 atoms): 1,718 to 2,191 s each on 4 vCPUs (AMD EPYC).", "r²SCAN relaxation of the glass in our DFT code, 6 runs (104 atoms): 182 to 539 s each on 16 vCPUs (AMD EPYC, Intel Xeon).", "levels of the glass in our DFT code, once with HSE06 and twice with dielectric-dependent PBE0, 6 runs (104 atoms): 229 to 577 s each on 16 vCPUs (AMD EPYC, Intel Xeon).", "melt and quench of the insulator on the channel with PET-MAD, 10 runs (294 atoms): 767 to 2,152 s each on 16 vCPUs (AMD EPYC, Intel Xeon).", "r²SCAN relaxation of the stack in our DFT code, 10 runs (384 atoms): 377 to 738 s each on 16 vCPUs (AMD EPYC, Intel Xeon)."]}